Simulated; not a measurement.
{"series": "Knocking O, kicked with any ligands of its own, off bare cubic TaN(100), along the normal, after a modification (8 in the cell, or 10.4 per nm²)", "what_changes": "the modifier, and with it the site", "about": "These values are gathered from the members' own records, and the series may have further members that aren't given here. A pair of members is compared in the methods that have both. The methods disagree on it if two put it in opposite orders, each by more than any stated margin, and it's otherwise too close to tell if one is within that margin. Signs are counted likewise. A percentage is null where the mean size is within the margin. Agreement between methods doesn't show that they're right.", "quantities": [{"quantity": "the least kick that takes it off, in eV", "methods_and_checks": ["Molecular dynamics in r²SCAN in VASP, on few k-points, with each threshold found to within 3%. Where surfaces are compared, each has one site, chosen for its few bonds to the host, and beside a foreign atom if any is. It needn't be the easiest site. A group's atoms all get the same velocity, and the threshold for a recoil of just one of them could be quite different. A sample was searched again in other functionals. Three thresholds in r²SCAN were checked against electron-beam damage. A threshold's largest part is the energy to free an atom, which was checked by 24 elements' cohesive energies, without zero-point or spin–orbit terms. In r²SCAN those are a mean of 0.36 eV (6%) off, and the differences between elements 0.51 eV (25%), of which 94% have the right sign. The three thresholds meet the marks that were set beforehand, and those differences miss theirs, of 20%. Neither check has a surface of this sort, so it's unchecked."], "members": [{"member": "N replaced by O: O from atom 56, with 2 bonds to Ta", "note": "Its own record lists doubts.", "r²SCAN": 9.09}, {"member": "added O: O from atom 68, with 2 bonds to Ta", "r²SCAN": 9.36}]}, {"quantity": "the frozen removal energy, in eV", "methods_and_checks": ["In VASP, on few k-points. The energy to take the kicked atoms far away with every atom frozen, theirs and the slab's, as single points on the r²SCAN structure. The slab and the free atoms are each neutral, and each the lowest that a few starting spins led to. The other methods start from r²SCAN's electronic states, and only rVV10 has long-range dispersion. Nothing relaxes, so it's more than a desorption energy. It can't be measured."], "members": [{"member": "N replaced by O: O from atom 56, with 2 bonds to Ta", "note": "Its own record lists doubts.", "r²SCAN": 8.72, "r²SCAN+rVV10": 8.8, "PBEsol": 9.11, "RPBE": 8.18}, {"member": "added O: O from atom 68, with 2 bonds to Ta", "r²SCAN": 8.77, "r²SCAN+rVV10": 8.86, "PBEsol": 9.17, "RPBE": 8.25}], "agreement": {"margin": 0.1, "all methods": {"on_each_member's_sign": {"agree": 2, "disagree": 0}, "on_each_pair's_order": {"agree": 0, "disagree": 0, "too_close_to_tell": 1}}, "r²SCAN+rVV10 against r²SCAN": {"on_each_member's_sign": {"agree": 2, "disagree": 0}, "on_each_pair's_order": {"agree": 0, "disagree": 0, "too_close_to_tell": 1}, "mean_difference": 0.085, "mean_absolute_difference_as_percent_of_the_mean_size": 1.0, "mean_absolute_difference_in_changes_between_members_as_percent_of_their_mean_size": null}, "PBEsol against r²SCAN": {"on_each_member's_sign": {"agree": 2, "disagree": 0}, "on_each_pair's_order": {"agree": 0, "disagree": 0, "too_close_to_tell": 1}, "mean_difference": 0.395, "mean_absolute_difference_as_percent_of_the_mean_size": 4.5, "mean_absolute_difference_in_changes_between_members_as_percent_of_their_mean_size": null}, "RPBE against r²SCAN": {"on_each_member's_sign": {"agree": 2, "disagree": 0}, "on_each_pair's_order": {"agree": 0, "disagree": 0, "too_close_to_tell": 1}, "mean_difference": -0.53, "mean_absolute_difference_as_percent_of_the_mean_size": 6.1, "mean_absolute_difference_in_changes_between_members_as_percent_of_their_mean_size": null}}}]}